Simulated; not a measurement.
{"formula": "ZrPd15Bi4", "space_group": "P4/mmm", "property": "electric field gradients and quadrupole couplings", "method": {"name": "r²SCAN", "program": "dft", "known_error": "In our tests on 74 crystals, 83 quadrupole couplings of various elements lay typically 10% from the measured ones, and within 25% four times in five, though small ones can be far off."}, "notes": ["Spin–orbit coupling is left out, which can move the gradients at and beside Bi. In our tests it moved some heavy elements' by next to nothing, and Bi's in Bi₂Se₃ by over half."], "caution": "Some of these results are doubtful; see the notes after them.", "structure": {"cell": {"a": 4.073, "c": 20.513}, "sites": [["Zr", "1a", 0, 0, 0], ["Pd", "1c", 0.5, 0.5, 0], ["Pd", "2e", 0, 0.5, 0.5], ["Pd", "2h", 0.5, 0.5, 0.1958], ["Pd", "2h", 0.5, 0.5, 0.3981], ["Pd", "4i", 0, 0.5, 0.0936], ["Pd", "4i", 0, 0.5, 0.2975], ["Bi", "2g", 0, 0, 0.1981], ["Bi", "2g", 0, 0, 0.3991]], "relaxed_in": "r²SCAN", "starting_structure": "a calculated one from the Alexandria database"}, "values": {"sites": null}, "ground_state": {"method": "r²SCAN", "program": "dft", "energy_above_hull_meV_per_atom": 28, "magnetic_order": "none"}, "notes_on_the_results": {"notes": ["The gradients are for atoms at rest. Vzz is the tensor's principal value of largest size, in 10²¹ V/m², and η its asymmetry. C_Q is the size of eQVzz/h, for ²⁰⁹Bi, which has spin 9/2 and Q = −422 mb (arXiv:2503.19488). A site's number counts its element's sites in the structure's order. None is given as a value, since a gradient at Bi didn't settle.", "At Bi1, Vzz = +5.20 along c and η = 0, so ²⁰⁹Bi has C_Q = 53.1 MHz and its highest NQR line at 8.84 MHz.", "The gradient at Bi2 didn't settle, since its Vzz of about +0.15 changes by 0.88 on a coarser mesh of k-points.", "By Löwdin's projections, Bi1's p orbital along the axis of Vzz holds 1.03 electrons, and the two across it 1.03 each on average. These counts move charge from anions to cations, so they compare only between sites with like neighbours, and to about 0.03 electron. In our tests an imbalance of under 0.2 electron followed the gradient poorly.", "Vzz at other sites: Zr +1.30, Pd1 −9.35, Pd2 −7.65, Pd3 −8.50, Pd4 −8.17, Pd5 −10.1, Pd6 −8.04.", "At another element's site that isn't called unsure, a coarser mesh of k-points may change the gradient by up to a quarter, or by 0.04 × 10²¹ V/m² where it is small."]}, "run_times": {"this_property": ["r²SCAN single point with electric field gradients, 2 runs (20 atoms, 800 eV cutoff): 55 s (288 k-points) and 2.5 min (576 k-points) on 16 vCPUs (Intel Xeon).", "r²SCAN single point (20 atoms, 676 k-points): 27 s on 16 vCPUs (AMD EPYC).", "Together these used 62 vCPU-minutes."]}}